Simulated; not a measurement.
{"formula": "Ta3N5", "space_group": "Cmcm", "property": "a dopant's or impurity's charge states, levels and formation energy", "of": {"defect": "interstitial Al"}, "series": ["Guests between the atoms in Ta3N5 (Cmcm)", "Al between the atoms in different crystals"], "results": {"r²SCAN": {"method": {"name": "r²SCAN supercell at one k-point, searched from several starting structures in PBEsol, with more supplied afterwards, corrected for its size, and set against HSE06's band edges, with the energies of the states that are stable or nearly so from a larger supercell of 160 atoms", "program": "VASP 6.6.1 for the supercells and the alignment of the band edges, and our DFT code for the host's permittivities, gap in HSE06 and competing phases, with our own scripts for the search, the relaxations and the size correction", "known_error": "As it's run here, against 10 measured levels of interstitials (all in Si or Ge), this method was 0.08 eV off on average, or 7% of the gap (18% at worst), where guessing mid-gap is 27% off. Any that it didn't find in the gap (2) count as at its edge. That passed our mark. The tests of the method as it's run here weren't blind: the calculation, and our rules for which values count, were refined after results on those cases had been seen, though nothing was fitted to them. Formation energies were checked only for 8 interstitial 3d metals in Si, and were 0.43 eV (16%) from measured ones on average, and mostly too low.", "formation_energies": "They are VASP's, all lowered by 0.04 eV, which is our DFT code's difference from it on single points at a charge of +3, each with its own elements. That is because VASP's PAW files here are lighter. At a charge of +1 the shifted energy still lies about 0.10 eV below our DFT code's."}, "values": {"host_band_gap_in_HSE06_eV": 2.27, "stable_charges": [3, 1], "further_charges_may_be_stable": true, "transition_levels": [{"charges": "+3/+1", "above_valence_band_eV": 1.95, "below_conduction_band_eV": 0.32}], "formation_energy_with_fermi_level_at_valence_band_top_eV": {"+3": -2.91, "+1": 0.98}, "formation_energy_with_fermi_level_in_mid_gap_eV": 0.5, "growth_for_these_energies": {"chemical_potentials_from_elements_at_0_K_eV": {"Al": -2.27}, "in_equilibrium_with": ["solid Ta₃N₄ (structure from our own calculations)", "solid AlN from the Materials Project"]}}, "bader_charges": {"method": "Bader's partition of r²SCAN's density in our DFT code, on VASP's structures and spins, in units of e. They are usually much smaller than formal charges.", "by_the_cell's_charge": {"+3": {"guest": 2.49, "nearest_neighbours": [{"element": "N", "count": 5, "mean_charge": -1.78, "in_the_perfect_crystal": -1.58}]}, "+1": {"guest": 2.55, "nearest_neighbours": [{"element": "N", "count": 6, "mean_charge": -1.74, "in_the_perfect_crystal": -1.63}]}}}, "second_code": {"method": "Our DFT code repeated the stable states in r²SCAN as single points on VASP's structures and spins, with its own PAW files and its own energies of the elements. It then searched each for a lower electronic state, with the spin free and the atoms held. The structures, the band edges, any change in a larger supercell and any hydrogen-like estimate are taken from the first calculation, so those aren't checked.", "levels_above_valence_band": {"(+3/+1)": {"VASP_eV": 1.95, "dft_eV": 2.0, "difference_as_percent_of_the_gap": 2.2}}, "formation_energy_from_the_elements_in_mid_gap": {"VASP_eV": -1.74, "dft_eV": -1.78, "difference_as_percent": -2.2}, "search_by_charge": {"+3": "It found no state more than 0.05 eV lower.", "+1": "It found no state more than 0.05 eV lower."}}}, "HSE06": {"method": {"name": "HSE06 supercell at one k-point, with the atoms relaxed from where r²SCAN left them after a search in PBEsol, and from the structures that were supplied afterwards, and corrected for its size, with r²SCAN's changes of energy in a larger supercell of 160 atoms", "program": "Our DFT code, after the semilocal runs in VASP 6.6.1, with our own scripts for the search, the relaxations and the size correction", "known_error": "As it's run here, against 9 measured levels of interstitials (all in Si or Ge), this method was 0.13 eV off on average, or 12% of the gap (28% at worst), where guessing mid-gap is 26% off. Any that it didn't find in the gap (2) count as at its edge. That missed our pass mark, since it lacked over a fifth of the levels. It gave no value for 1 more. The tests of the method as it's run here weren't blind: the calculation, and our rules for which values count, were refined after results on those cases had been seen, though nothing was fitted to them."}, "values": {"host_band_gap_eV": 2.27, "stable_charges": null, "transition_levels": [{"charges": "+3/+1", "above_valence_band_eV": 2.07, "below_conduction_band_eV": 0.2}, {"charges": "+1/0", "above_valence_band_eV": null, "below_conduction_band_eV": null}]}}, "DD-RSH-CAM": {"method": {"name": "DD-RSH-CAM supercell at one k-point, with the atoms relaxed from where r²SCAN left them after a search in PBEsol, and from the structures that were supplied afterwards, and corrected for its size, with r²SCAN's changes of energy in a larger supercell of 160 atoms", "program": "Our DFT code, after the semilocal runs in VASP 6.6.1, with our own scripts for the search, the relaxations and the size correction", "known_error": "As it's run here, against 9 measured levels of interstitials (all in Si or Ge), this method was 0.23 eV off on average, or 20% of the gap (54% at worst), and mostly too high, where guessing mid-gap is 26% off. Any that it didn't find in the gap (2) count as at its edge. That missed our pass mark, since it lacked over a fifth of the levels. It gave no value for 1 more. The tests of the method as it's run here weren't blind: the calculation, and our rules for which values count, were refined after results on those cases had been seen, though nothing was fitted to them."}, "values": {"host_band_gap_eV": 2.31, "stable_charges": null, "transition_levels": [{"charges": "+3/+1", "above_valence_band_eV": 2.08, "below_conduction_band_eV": 0.23}, {"charges": "+1/0", "above_valence_band_eV": null, "below_conduction_band_eV": null}]}}}, "agreement": "This defect has no settled list of stable charges in HSE06 or DD-RSH-CAM, so the functionals aren't compared on those, or on whether it has donor or acceptor levels. The one level that can be compared is (+3/+1): r²SCAN, HSE06 and DD-RSH-CAM put it 86%, 91% and 90% of the way up their gaps, and differ by 5% of the gap. Levels that aren't settled in HSE06 and DD-RSH-CAM are left out of this comparison, and may differ more. These results aren't independent: they share the structures that were supplied, the hybrids otherwise start from r²SCAN's structures and spins, or from each other's, and try no other charge, and r²SCAN takes HSE06's band edges.", "formation_energy_from_the_elements_in_mid_gap": {"about": "The guest comes from its element at 0 K, and any atom that it replaces returns to its own, so no compound limits their chemical potentials. The Fermi level is in the middle of HSE06's gap, and each method has its own lowest charge there. The elements have r²SCAN's structures and magnetic orders in each method, but for weak moments and moves worth under 0.05 eV, and any change that r²SCAN found in a larger supercell is added in each. Unless it's noted otherwise, the r²SCAN and rev-vdW-DF2 values are VASP's, shifted by our DFT code's difference from it on single points in r²SCAN. The HSE06 value comes from the same code and supercells as its levels, with no dispersion forces. The rev-vdW-DF2 value comes from single points in VASP on r²SCAN's structures and spins, at each charge within 0.5 eV of the lowest in r²SCAN. HSE06's and rev-vdW-DF2's formation energies haven't been checked against measurements.", "r²SCAN": {"program": "VASP, shifted towards our DFT code", "charge": 3, "energy_eV": -1.78}, "HSE06": {"program": "our DFT code", "charge": 3, "energy_eV": -1.96, "by_charge_with_fermi_level_at_valence_band_top_eV": {"+3": -5.36, "+1": -1.22}}, "rev-vdW-DF2": {"program": "VASP, shifted towards our DFT code", "charge": 3, "energy_eV": -1.66}, "agreement": {"on_the_sign": "they agree", "spread_eV": 0.3, "spread_as_percent_of_the_mean_size": 17}}, "explaining_quantities": {"about": "These are for the first supercell, and the charges that came out stable, except those whose energy is only an estimate. Each functional relaxes from the last one's structure, and stops once it's predicted to gain under 8 meV more (16 in r²SCAN, after its first step), so distances may be a few hundredths of an Å off its own minimum, or still the last one's. One k-point can split bonds that should be equal, by as much as 6% for a soft centre in a narrow gap, and so a splitting of that size doesn't show a real distortion. A guest's move off its site may be false too. Orbitals are Kohn–Sham ones at the supercell's one k-point, which misses the band edges, and count from that functional's own valence-band top with no correction for the cell's charge, so they aren't transition levels. The nearest atoms needn't all be bonded.", "host_band_edges_on_r²SCAN's_structure_with_the_mean_potentials_aligned": {"r²SCAN": {"valence_band_top_eV": 0.0, "conduction_band_bottom_eV": 1.58}, "HSE06": {"valence_band_top_eV": -0.42, "conduction_band_bottom_eV": 1.85}}, "host_static_permittivity_in_r²SCAN_principal_values": [33.6, 38.1, 57.0], "r²SCAN": {"moments_and_shares": "within VASP's atomic spheres", "by_charge": {"+3": {"nearest_atoms_Å": {"N": [2.02, 2.03, 2.03, 2.04, 2.16]}, "largest_move_of_a_host_atom_Å": 0.38, "the_cell's_moment_μB": 0, "highest_filled_orbital": {"eV": -0.28, "percent_on_the_guest": 0}, "lowest_empty_orbital": {"eV": 2.05, "percent_on_the_guest": 0}}, "+1": {"nearest_atoms_Å": {"N": [1.95, 1.96, 2.0, 2.04, 2.1, 2.26]}, "largest_move_of_a_host_atom_Å": 2.84, "the_cell's_moment_μB": 0, "highest_filled_orbital": {"eV": 1.11, "percent_on_the_guest": 0}, "lowest_empty_orbital": {"eV": 2.06, "percent_on_the_guest": 0}}}}, "HSE06": {"moments_and_shares": "Hirshfeld's and Voronoi's, in our DFT code", "by_charge": {"+3": {"is_settled": false, "nearest_atoms_Å": {"N": [2.03, 2.04, 2.04, 2.04, 2.16]}, "largest_move_of_a_host_atom_Å": 0.38, "the_cell's_moment_μB": 0, "highest_filled_orbital": {"eV": -0.3, "percent_on_the_guest": 0}, "lowest_empty_orbital": {"eV": 2.77, "percent_on_the_guest": 0}}, "+1": {"is_settled": false, "nearest_atoms_Å": {"N": [1.96, 1.96, 2.01, 2.04, 2.11, 2.27]}, "largest_move_of_a_host_atom_Å": 2.85, "the_cell's_moment_μB": 0, "highest_filled_orbital": {"eV": 1.31, "percent_on_the_guest": 0}, "lowest_empty_orbital": {"eV": 2.78, "percent_on_the_guest": 0}}}}, "DD-RSH-CAM": {"moments_and_shares": "Hirshfeld's and Voronoi's, in our DFT code", "by_charge": {"+3": {"is_settled": false, "nearest_atoms_Å": {"N": [2.03, 2.04, 2.04, 2.04, 2.15]}, "largest_move_of_a_host_atom_Å": 0.38, "the_cell's_moment_μB": 0, "highest_filled_orbital": {"eV": -0.29, "percent_on_the_guest": 0}, "lowest_empty_orbital": {"eV": 2.81, "percent_on_the_guest": 0}}, "+1": {"is_settled": false, "nearest_atoms_Å": {"N": [1.96, 1.96, 2.01, 2.04, 2.11, 2.27]}, "largest_move_of_a_host_atom_Å": 2.84, "the_cell's_moment_μB": 0, "highest_filled_orbital": {"eV": 1.3, "percent_on_the_guest": 0}, "lowest_empty_orbital": {"eV": 2.82, "percent_on_the_guest": 0}}}}}, "structure": {"host": {"relaxed_in": "r²SCAN", "relaxed_by": "our DFT code", "cell": {"a": 3.872, "b": 10.262, "c": 10.298}, "sites": [["Ta", "4c", 0, 0.1966, 0.25], ["Ta", "8f", 0, 0.1334, 0.56], ["N", "4c", 0, 0.763, 0.25], ["N", "8f", 0, 0.047, 0.1187], ["N", "8f", 0, 0.3079, 0.0741]], "starting_structure": "a measured one from the Crystallography Open Database"}, "defect_in_r²SCAN": {"supercell_vectors_Å": [[0.0, -10.262, 0.0], [0.0, 0.0, 10.298], [-9.681, -5.131, 0.0]], "the_16_nearest_atoms_from_the_guest_by_charge_Å": {"+3": [["N", -1.56, 0.08, 1.29], ["N", -1.57, 0.08, -1.29], ["N", 1.57, 0.09, 1.29], ["N", 1.58, 0.09, -1.29], ["N", 0.0, 2.16, 0.0], ["Ta", 2.03, 1.74, -0.01], ["Ta", -2.04, 1.74, -0.01], ["N", 0.01, -2.39, 1.8], ["N", 0.01, -2.39, -1.8], ["Ta", -1.92, -1.79, 1.97], ["Ta", -1.91, -1.79, -1.98], ["Ta", 1.93, -1.79, 1.98], ["Ta", 1.93, -1.79, -1.99], ["N", -1.91, -2.82, 0.0], ["N", 1.92, -2.82, 0.0], ["Ta", 0.0, -3.57, 0.0]], "+1": [["N", 1.87, -0.5, -0.24], ["N", 0.01, 0.94, 1.72], ["N", -1.95, -0.37, -0.27], ["N", -0.35, 1.85, -0.77], ["N", -0.04, -1.7, 1.24], ["N", -0.07, -0.88, -2.08], ["Ta", -0.06, 2.74, 1.11], ["Ta", -1.93, 1.01, -2.0], ["Ta", -0.02, -0.54, 3.04], ["Ta", 1.86, -1.62, -2.01], ["Ta", 1.88, -2.31, 1.12], ["Ta", -1.94, -2.3, 1.11], ["Ta", -1.96, -1.7, -2.04], ["N", 1.88, -3.2, -0.72], ["Ta", 3.78, 0.06, -0.11], ["N", -2.0, -3.21, -0.68]]}}}, "notes": {"on all the methods": ["Charges from +3 to +1 were calculated, in a supercell of 80 atoms whose images lie 10.3 Å apart. There, at one mean-value k-point, away from Γ, VASP relaxed 30 defect structures with PBEsol, and then, with r²SCAN, the best at each charge that the defect held. A relaxation stops, often at its first step in the second functional, once it is predicted to gain under 4 meV more in the first or 8 meV in the second (16 after its first step), and that gain is counted. One that runs out of steps may have up to 50 meV left. The size correction (after Kumagai and Oba) uses a static permittivity of 34 to 57 by axis. Of the structures in PBEsol, 12 began from random places, at a charge of +3. Where PBEsol left other forms near the best there, the lowest few were relaxed in r²SCAN too. Last, two in PBEsol began from the best structure of a nearby charge. That stage found no clearly lower state that is counted. Since the first supercell's size can decide between close structures, one more of them, at a charge of +3, was relaxed in r²SCAN in a larger one too. No clearly lower state came of that. After all that, one more structure was supplied, since other runs of ours suggested a lower state or a further stable charge. At +1 there was one that we had reached by relaxations, at this charge or others, from a starting structure with the guest in a host atom's place and that atom beside it. That one was relaxed in r²SCAN in the first supercell and, if it was sound there, in the larger one, which decides. That lowered r²SCAN's own state by 1.41 eV at +1. Each form that we had reached so was also tried in PBEsol at any nearby charge where it seemed promising, and only the best were supplied.", "But for what was supplied, only its likeliest places and some random ones were calculated, so a lower one may have been missed.", "A guest that takes a host atom's site, and leaves that atom between the others, can count as this defect too, but the search often misses such forms. The values aren't compared with those of the two as separate defects, which may cost less.", "At a charge of +1 it has in effect taken one Ta's site in the first supercell, so the atom without a site is the host's.", "Only the nearest neighbours are listed, so longer bonds may be left out.", "Every value leaves out spin–orbit coupling, which in r²SCAN hardly changes the host's gap.", "The host was relaxed with its symmetry kept. On a coarser k-mesh that both codes took, VASP's gap with the supercell's PAW files differs from our DFT code's in HSE06 by −0.074 eV (−3.2%), and in DD-RSH-CAM by −0.147 eV (−6.4%). The conduction-band bottom is set by our DFT code's gap, so depths below it from VASP's cells would change by as much against VASP's own.", "DD-RSH-CAM's share of exact exchange comes from the electronic permittivity in r²SCAN, and wasn't made self-consistent. Fitted to the screening in the random-phase approximation on r²SCAN's bands, its inverse range is 1.43 Å⁻¹.", "The search can still miss a lower structure. In 91 settled defects of a random sample, twelve further random starting structures at each charge that they held lowered the least energy at some Fermi level by over 0.1 eV in 11, in r²SCAN's first supercell. The median of those falls was 0.4 eV (17% of the gap), and the largest 1.9 eV. Counting unstable charges too, 27 of 424 states fell by over 0.1 eV. This record's values include no such further random structures.", "To scale any error here, 0.1 eV is 4.4% of this crystal's gap in HSE06. The tests and other runs of ours that the methods' notes cite mostly used earlier builds of the programs."], "on r²SCAN": ["Aligned by the mean electrostatic potential, HSE06's valence-band top lies 0.42 eV below r²SCAN's, and its conduction-band bottom 0.26 eV above r²SCAN's, whose gap is 1.58 eV with the supercell's settings. Unless it is said below, a deep level stays put while those edges move, so its depth changes by that edge's shift.", "With r²SCAN, VASP also relaxed the states that are stable or nearly so in a larger supercell, of 160 atoms whose images lie 12.9 Å apart, and corrected them likewise. That changed their energies by +0.01 eV at +3 and −0.04 eV at +1. The results include those changes, while the structures are the first cell's. Any other charge takes the change of the nearest one that was repeated. Counting from the valence-band top, the first cell alone gave (+3/+1) at 1.97 eV; (+1/0) shallow, under 0.01 eV from the conduction-band bottom by a hydrogen-like model. Not all of that is settled.", "The level (+3/+1) takes more than one electron at once (negative U), and there the charge +2 lies 0.29 eV higher by a hydrogen-like estimate.", "At a charge of +3, it has 5 N at 2.02 to 2.16 Å. At a charge of +1, it has 6 N at 1.95 to 2.26 Å, and one Ta atom has moved 2.8 Å away from it.", "By these energies the crystal can't form from N₂ at 1000 K and 1 bar (−1.03 eV for N), so the growth that needs the least of that gas is taken, whether or not it is the best. From its element at 0 K, whatever else that would form, it costs 2.28 eV less.", "No run was made at a negative charge, since the search stops where PBEsol shows no level of the defect's own for more electrons, so such a state isn't ruled out.", "No charge more negative than +1 was calculated. The defect may rearrange again to take more carriers, so which of those are stable isn't known.", "These numbers aren't settled, and are only for information. With the Fermi level at the valence-band top, the formation energy came out at 3.25 eV at a charge of 0. Counted from the valence-band top, the runs put the level (+1/0) at 2.27 eV.", "With the Fermi level less than 0.97 eV above the valence-band top its energy is below zero, so it would form until it had pushed the Fermi level back.", "The chemical potentials rest on energies at 0 K in r²SCAN, by our DFT code, of the elements, the host and any competing phases, each relaxed within its symmetry and searched for lower magnetic states in small cells. Those phases were picked from lists of known and predicted crystals by earlier calculations and learned potentials' estimates, so one may have been missed. Unmeasured cells that seem to be only the host with a little of the guest weren't counted.", "The potentials depend on a compound of which our lists have no measured structure. If it isn't really so stable, the defect would usually cost less."], "on HSE06": ["Our DFT code then relaxed the perfect cell and four of the defect's structures in HSE06, on the same lattice. The perfect cell's atoms moved by up to 0.01 Å, which gained 0.03 eV, and the defect's structures were given the same moves beforehand. The valence-band top and the gap of 2.27 eV are HSE06's by our DFT code for the crystal's own cell, whose atoms were relaxed likewise, but on a k-mesh and with its symmetry kept. That hardly changed the gap.", "The study in r²SCAN has these doubts. No charge more negative than +1 was calculated. The defect may rearrange again to take more carriers, so which of those are stable isn't known. The hybrid started only from what was supplied, and from that study's structures, so a level beside a charge of 0 isn't settled here either.", "At each structure's end our DFT code searched for a lower electronic state, with the net spin free. The atoms were held in that search, so it can miss a state that is lower only once they have moved. For the states that count it found none more than 0.03 eV lower.", "Last, this hybrid relaxed the defect straight from each supplied structure. At +1 that gave the state that counts, whose gain on relaxing is from there.", "With r²SCAN, VASP also relaxed the states that are stable or nearly so in a larger supercell, of 160 atoms whose images lie 12.9 Å apart, and corrected them likewise. That changed their energies by +0.01 eV at +3 and −0.04 eV at +1. HSE06 wasn't run in that cell, and its energies at those charges are given the same changes. Any other charge takes the change of the nearest one that was repeated.", "As the Fermi level rises through the gap, the defect's charge seems to go from +3 to +1, then 0. (+3/+1) lies 2.07 eV above the valence-band top and 0.20 eV below the conduction-band bottom. It takes more than one electron at once (negative U), and there the charge +2 lies 0.17 eV higher by a hydrogen-like estimate. (+1/0) is shallow: no supercell had that charge, and a hydrogen-like model with a calculated band mass of 0.46 free-electron masses binds it by under 0.01 eV. No negative state was found to be stable in the gap.", "Counting from the valence-band top, the study from r²SCAN's energies, in the same gap, has (+3/+1) at 1.95 eV; (+1/0) shallow, under 0.01 eV from the conduction-band bottom by a hydrogen-like model. Not all of that study's levels are settled.", "At a charge of +3, it has 5 N at 2.03 to 2.16 Å. At a charge of +1, it has 6 N at 1.96 to 2.27 Å, and one Ta atom has moved 2.8 Å away from it.", "In HSE06 some of the charge is in a band at a charge of +2, so that state is left out.", "The defect's own relaxation in HSE06 gained 0.01 eV at +3 and 0.02 eV at +1.", "No run was made at a charge of 0, so a deeper state there isn't ruled out. No run was made at a negative charge, since the search stops where PBEsol shows no level of the defect's own for more electrons, so such a state isn't ruled out."], "on DD-RSH-CAM": ["Our DFT code then relaxed the perfect cell and four of the defect's structures in DD-RSH-CAM, on the same lattice. The perfect cell's atoms moved by up to 0.01 Å, which gained 0.04 eV, and the defect's structures were given the same moves beforehand. The valence-band top and the gap of 2.31 eV are DD-RSH-CAM's by our DFT code for the crystal's own cell, whose atoms were relaxed likewise, but on a k-mesh and with its symmetry kept. That widened the gap by 0.01 eV. DD-RSH-CAM's share of exact exchange falls from 100% at short range to 11% at long range, which is the inverse of the crystal's electronic permittivity, and is half way between at 0.3 Å. Where a band edge is made of d levels whose shell isn't full, DD-RSH-CAM's gap can be far too wide: by 1 to 3 eV in the monoxides from MnO to NiO (Liu et al., 2020, J. Phys.: Condens. Matter 32, 015502). In our tests it is 0.7 eV too wide in TiO₂, whose shell is empty, and in LiCoO₂, whose cobalt has no moment, it is 6.5 eV where HSE06 gives 4.2.", "The study in r²SCAN has these doubts. No charge more negative than +1 was calculated. The defect may rearrange again to take more carriers, so which of those are stable isn't known. The hybrid started only from what was supplied, and from that study's structures, so a level beside a charge of 0 isn't settled here either.", "At each structure's end our DFT code searched for a lower electronic state, with the net spin free. The atoms were held in that search, so it can miss a state that is lower only once they have moved. For the states that count it found none more than 0.03 eV lower.", "Last, this hybrid relaxed the defect straight from each supplied structure. At +1 that gave the state that counts, whose gain on relaxing is from there.", "With r²SCAN, VASP also relaxed the states that are stable or nearly so in a larger supercell, of 160 atoms whose images lie 12.9 Å apart, and corrected them likewise. That changed their energies by +0.01 eV at +3 and −0.04 eV at +1. DD-RSH-CAM wasn't run in that cell, and its energies at those charges are given the same changes. Any other charge takes the change of the nearest one that was repeated.", "As the Fermi level rises through the gap, the defect's charge seems to go from +3 to +1, then 0. (+3/+1) lies 2.08 eV above the valence-band top and 0.23 eV below the conduction-band bottom. It takes more than one electron at once (negative U), and there the charge +2 lies 0.19 eV higher by a hydrogen-like estimate. (+1/0) is shallow: no supercell had that charge, and a hydrogen-like model with a calculated band mass of 0.46 free-electron masses binds it by under 0.01 eV. No negative state was found to be stable in the gap.", "Counting from the valence-band top, the study from r²SCAN's energies, in HSE06's gap of 2.3 eV, has (+3/+1) at 1.95 eV; (+1/0) shallow, under 0.01 eV from the conduction-band bottom by a hydrogen-like model. That puts (+3/+1) 0.33 eV below HSE06's conduction-band bottom. Not all of that study's levels are settled.", "At a charge of +3, it has 5 N at 2.03 to 2.15 Å. At a charge of +1, it has 6 N at 1.96 to 2.27 Å, and one Ta atom has moved 2.8 Å away from it.", "In DD-RSH-CAM some of the charge is in a band at a charge of +2, so that state is left out.", "The defect's own relaxation in DD-RSH-CAM gained 0.01 eV at +3 and 0.02 eV at +1.", "No run was made at a charge of 0, so a deeper state there isn't ruled out. No run was made at a negative charge, since the search stops where PBEsol shows no level of the defect's own for more electrons, so such a state isn't ruled out."]}, "run_times": ["HSE06 single point, with a search for lower states, in our DFT code (80 atoms): 674 s on 8 vCPUs (AMD EPYC).", "HSE06 relaxation, with a search for lower states, in our DFT code, 4 runs (80 to 81 atoms): 453 to 2,387 s each on 8 vCPUs (AMD EPYC).", "HSE06 band edges of the host in our DFT code (16 atoms): 33 s on 16 vCPUs (AMD EPYC).", "HSE06 relaxation of the host's own cell in our DFT code (16 atoms): 104 s on 8 vCPUs (AMD EPYC).", "HSE06 band edges of the host in our DFT code (16 atoms): 78 s on 8 vCPUs (AMD EPYC).", "DD-RSH-CAM single point, with a search for lower states, in our DFT code (80 atoms): 1,794 s on 8 vCPUs (Intel Xeon).", "DD-RSH-CAM relaxation, with a search for lower states, in our DFT code, 4 runs (80 to 81 atoms): 1,071 to 2,653 s each on 8 vCPUs (AMD EPYC, Intel Xeon).", "DD-RSH-CAM band edges of the host in our DFT code (16 atoms): 43 s on 16 vCPUs (AMD EPYC).", "DD-RSH-CAM relaxation of the host's own cell in our DFT code (16 atoms): 138 s on 8 vCPUs (AMD EPYC).", "DD-RSH-CAM band edges of the host in our DFT code (16 atoms): 245 s on 8 vCPUs (Intel Xeon).", "HSE06 relaxation, with a search for lower states, in our DFT code (81 atoms): 22 s on one H100.", "DD-RSH-CAM relaxation, with a search for lower states, in our DFT code (81 atoms): 32 s on one H100.", "HSE06 single point of a reference in our DFT code (1 atoms): 12 s on 8 vCPUs (AMD EPYC).", "r²SCAN single point, with a search for lower states, in our DFT code, 3 runs (80 to 81 atoms): 65 to 143 s each on 8 vCPUs (AMD EPYC, AMD EPYC 9755).", "r²SCAN single point of a reference in our DFT code (1 atoms): 3 s on 8 vCPUs (AMD EPYC)."]}